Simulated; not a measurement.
{"material": "amorphous Sb₂₀Ag₁₅As₁₅Se₅₀", "nominal_atomic_percent": {"Ag": 15.0, "As": 15.0, "Sb": 20.0, "Se": 50.0}, "how_its_cells_were_made": "The learned potential PET-MAD-S 1.6 cooled 6 melts of about 100 atoms (starting temperature 1000 to 1200 K) at 8.2 to 9.5 K/ps, under 1 GPa and with its pressure corrected to DFT's, to 45% of their starting temperature, and then to 300 K in a few ps. VASP, in r²SCAN+rVV10 without spin, then relaxed each glass's atoms and volume at 0 K. The melts were cooled under a load, which was chosen to bring six trial glasses near their measured densities. So fast a quench leaves more disorder than a real glass has, and the composition may really crystallise or unmix.", "cells": 6, "density": {"method": "The volume that VASP's r²SCAN+rVV10 gave after the learned potential's quench.", "known_error": "It was about 4% under the measured density in 32 chalcogenide glasses and films.", "g_per_cm3": 5.58}, "thermal_conductivity": {"method": "Calculated by the harmonic theory of Allen and Feldman, in r²SCAN+rVV10 without spin, by our plane-wave PAW DFT code. That relaxed each cell's atoms again at its volume, to 0.003 eV/Å, and found its force constants by perturbation theory, at 420 eV and Γ. They were interpolated to 4×4×4 wavevectors, with the long-ranged forces of the Born charges. Those forces are left out in cells 1 and 3, where the filled and empty levels at that k-point, which may be a defect's, lie within 0.5 eV, and the levels there are smeared by 0.05 eV. A mode's diffusivity sums its couplings to the others by the heat flux, and we gave that sum's delta function a Gaussian's standard deviation of 0.34 to 0.35 meV, which is four spacings of the lower half of the modes. The modes have Bose–Einstein statistics, and the structure is frozen at every temperature. Anharmonicity, the long free paths of sound waves, any electrons' heat and a film's interfaces are left out.", "known_error": "It usually reads low, and it failed its check on changes. For about 35 chalcogenide glasses and films at room temperature, it gave a median of about 0.75 of the measured value, and 0.6 to 1.15 for eight in ten. Most bulk selenides read about 0.7, as did Ge₂Sb₂Te₅, the best-measured film, while one laboratory's films and two Te-rich glasses mostly read high. It followed the changes among bulk Ge–Ga–Se glasses, but among like tellurides it did worse than assuming none. Other temperatures are unchecked, and many such glasses soften or crystallise below 600 K.", "numerical_tests": "In tests on about ten chalcogenide cells, another k-point moved the value at 300 K by up to 4%, and the recommended 500 eV by about 1% at most. Leaving out the Born charges' forces lowered it by 2 to 6%. VASP's force constants, with our own sum, gave 7% more in one cell. Twice the atoms moved GeSe₂'s by −1 ± 3%.", "cautions": ["Some of these results are doubtful; see the notes after them."], "at_300_k_w_per_m_k": 0.175, "its_standard_error_over_the_cells": 0.003, "by_cell_at_300_k_w_per_m_k": {"1": 0.175, "2": 0.182, "3": 0.162, "4": 0.179, "5": 0.174, "6": 0.176}, "thermal_diffusivity_at_300_k_mm2_per_s": 0.119, "by_temperature_w_per_m_k": {"100 K": 0.159, "150 K": 0.168, "200 K": 0.172, "250 K": 0.174, "300 K": 0.175, "400 K": 0.176, "500 K": 0.176, "600 K": 0.176}, "notes_on_the_results": {"cautions": ["In cell 6, some interpolated modes away from Γ are imaginary, and are left out.", "Cell 1: Its response to a field was very uneven, or off by over 10% by the program's estimate, so it was run again without the field."]}}, "minimum_thermal_conductivity": {"method": "Cahill and Pohl's formula, for comparison, with the speeds of sound from Voigt's averages of VASP's r²SCAN+rVV10 elastic constants. For those a learned potential proposed how the ions follow a strain.", "known_error": "It reads high. For about 35 chalcogenides, the value at 300 K was a median 1.3 times the measured one, and 1.1 to 2.1 for eight in ten. Such cells' Young's moduli average about 14% under the measured ones, so the speeds are probably a little low.", "longitudinal_and_transverse_speeds_km_per_s": [2.53, 1.29], "at_300_k_w_per_m_k": 0.31, "at_high_temperature_w_per_m_k": 0.31}, "thermodynamics": {"method": "Our harmonic sums over the same r²SCAN+rVV10 modes of our DFT code, at constant volume.", "known_error": "They weren't checked against measurements. They leave out anharmonicity, expansion, the glass transition and the configurational entropy.", "heat_capacity_j_per_g_k": {"100 K": 0.208, "150 K": 0.239, "200 K": 0.253, "250 K": 0.26, "300 K": 0.264, "400 K": 0.268, "500 K": 0.27, "600 K": 0.271}, "vibrational_entropy_at_300_k_j_per_k_and_mole_of_atoms": 45.0, "zero_point_energy_mev_per_atom": 22.2}, "vibrations": {"method": "Our sums over the same harmonic r²SCAN+rVV10 modes and Allen–Feldman diffusivities of our DFT code, with the cells pooled. A participation ratio is 1 where all atoms share a mode's energy equally.", "known_error": "They weren't checked against measurements. In four cells of various glasses, VASP's wavenumbers agreed within about 5 cm⁻¹ (root mean square). So small a cell describes the lowest band poorly, and overstates a localised mode's participation ratio.", "columns": ["per cent of the modes", "their mean diffusivity in mm²/s", "per cent of the conductivity at 300 K", "their mean participation ratio at Γ", "per cent of the infrared intensity at Γ, by the Born charges of cells 2, 4, 5 and 6"], "by_wavenumber_per_cm": {"0 to 20": [2.9, 0.391, 10.0, 0.23, 0.7], "20 to 40": [10.9, 0.248, 23.6, 0.38, 2.3], "40 to 60": [12.8, 0.201, 22.3, 0.46, 3.8], "60 to 80": [11.7, 0.151, 15.3, 0.45, 5.4], "80 to 100": [9.7, 0.115, 9.6, 0.41, 6.4], "100 to 120": [7.9, 0.081, 5.5, 0.32, 8.9], "120 to 140": [6.4, 0.062, 3.4, 0.22, 10.2], "140 to 160": [5.4, 0.051, 2.3, 0.17, 10.6], "160 to 180": [6.3, 0.044, 2.3, 0.17, 14.7], "180 to 200": [7.3, 0.041, 2.4, 0.17, 16.5], "200 to 220": [7.7, 0.034, 2.1, 0.15, 9.2], "220 to 240": [5.7, 0.019, 0.8, 0.1, 6.9], "240 to 260": [4.2, 0.008, 0.3, 0.06, 3.4], "260 to 280": [0.9, 0.004, 0.0, 0.04, 0.9], "280 to 300": [0.1, 0.0, 0.0, 0.02, 0.0]}}, "dielectric_response": {"method": "Perturbation theory in r²SCAN+rVV10 by our DFT code, on one shifted k-point, with the ions' part from the harmonic modes at Γ. One soft mode can dominate that part in a cell, so these are medians over cells 2, 4, 5 and 6.", "known_error": "These weren't checked against measurements, and defect levels in a quenched cell's gap can inflate them. In 99 chalcogenide cells the electronic constant was a median 6% above that of a method in VASP, and the static one 9%. In cells 2, 4, 5 and 6, the program warned that the k-points may be too few for this response.", "electronic_dielectric_constant": 12.1, "static_dielectric_constant": 28.3, "mean_born_charges_e": {"Ag": 1.05, "As": 1.17, "Sb": 3.25, "Se": -1.97}}, "run_times": ["r²SCAN+rVV10 relaxation, perturbation theory with a field and Allen–Feldman sums in our DFT code, 5 runs (100 atoms): 3,031 to 5,371 s each on 16 vCPUs (AMD EPYC).", "r²SCAN+rVV10 relaxation, perturbation theory and Allen–Feldman sums in our DFT code, 2 runs (100 atoms): 3,326 to 4,038 s each on 16 vCPUs (AMD EPYC)."]}